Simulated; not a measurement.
{"formula": "Ti3Fe", "space_group": "Immm", "property": "magnetic ground state among collinear orders", "method": {"name": "r²SCAN", "program": "dft", "known_error": "On metals of V to Ni other than oxides and halides in our tests, it told rightly whether a magnet has a net moment or is an antiferromagnet in 82 of 96, made strong magnets' net moments 14% too large on average, and gave moments to 13 of 22 that have no magnetic order. Its competing phases and elements may have used any of our builds. Put on one zero, their energies agreed within 0.13 meV per atom in nine of ten, but about one magnetic run in fifty ended in another state."}, "notes": ["The moments are spins alone, and a site's is that within a sphere whose radius is about 0.4 of its atom's shortest bond.", "A label such as Ti1 counts that element's sites, in the structure's order.", "The polarisation is averaged over about 0.1 eV.", "Moments that are too large can reverse the polarisation's sign, as they do in iron.", "r²SCAN puts the magnetic metals Cr, Fe and Co too low in energy beside many of their compounds, so one that has been made can seem unstable, most of all where that element is among its competing phases.", "In our tests r²SCAN made most magnetic metals' net moments too large, a few by over half. A weak moment can be several times too large, and even a large one may not be real."], "caution": "Some of these results are doubtful; see the notes after them.", "values": {"magnetic_order": "ferrimagnetic", "kind_of_order_is_decided_in_this_method": true, "net_moment_μB_per_formula_unit": 0.48, "magnetisation_T": 0.092, "site_moments_μB": {"Ti1": 0.44, "Ti2": 0.33, "Fe": -1.2}, "spin_polarisation_at_fermi_level_percent": 15, "list_of_orders": [{"order": "the ground state's order (spins opposed in all of the Fe–Ti1 pairs at 2.69 Å, none of the Fe–Fe pairs at 4.42 Å and all of the Fe–Ti1 pairs at 4.44 Å)", "energy_meV_per_magnetic_atom": 0}, {"order": "spins opposed in all of the Fe–Ti1 pairs at 2.69 Å, none of the Fe–Fe pairs at 4.42 Å and none of the Fe–Ti1 pairs at 4.44 Å", "energy_meV_per_magnetic_atom": 3.9}, {"order": "spins opposed in all of the Fe–Fe pairs at 4.42 Å (no moment on Ti and 0.9 μB on Fe)", "energy_meV_per_magnetic_atom": 39}]}, "structure": {"cell": {"a": 3.071, "b": 4.425, "c": 8.89}, "sites": [["Ti", "2a", 0, 0, 0], ["Ti", "4j", 0.5, 0, 0.2811], ["Fe", "2c", 0.5, 0.5, 0]], "relaxed_in": "r²SCAN", "starting_structure": "a calculated one from the Alexandria database"}, "ground_state": {"method": "r²SCAN", "program": "dft", "energy_above_hull_meV_per_atom": 37}, "notes_on_the_results": {"notes": ["By their coarse meshes of k-points, the list's energies can be several meV off.", "The largest moments, on Fe, are outweighed by an opposed spin that is spread over the other atoms and between them.", "No state is clearly lower than this one, of those found from 16 collinear starts. The list's distances and energies, per Fe, are from rougher runs with fewer k-points, on the structure relaxed from parallel spins. Some spins of a parallel start turned over by themselves, so there is no relaxed parallel state to compare with. The list leaves out the state without moments, which lies at +51."]}}